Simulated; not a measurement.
{"formula": "La2Zn5Ga3", "space_group": "Ibam", "property": "optical response and colour of a metal", "method": {"name": "r²SCAN", "program": "dft", "known_error": "In our tests on 21 metals, its reflectance near 633 nm missed the measured one by 4 percentage points in the median, but by 19 to 28 in copper, TiN and AuAl₂, and in an earlier test by 38 in VN."}, "notes": ["The spectrum is that of independent particles, without local fields or spin–orbit coupling. The free electrons' damping isn't calculated, but taken as 0.1 eV. The transitions between bands are smeared by 0.1 eV, and their lifetimes, which would smooth peaks and dips, are left out.", "A reflectance is a flat surface's at normal incidence, and the colour is that of its mirror reflection in daylight. They and ε are means over polarisations. The film is free-standing and has that mean ε, and the sunlight is AM1.5G. The sphere is far smaller than the wavelength, and a value for a range is a mean over photon energy.", "r²SCAN misplaces the f levels of La, so the transitions from or to them are unreliable.", "The lowest plasmon is taken as the first energy at which ε₁ rises through zero with an ε₂ under 2, or under 5 if that zero is sharp. The strongest peak of energy loss can lie far higher. Over 8 eV ε₁ often grazes zero, so the plasmon can be many eV wide, and another zero could have counted. Its energy hasn't been tested against measurement."], "structure": {"cell": {"a": 10.517, "b": 12.163, "c": 6.074}, "sites": [["La", "8j", 0.2474, 0.3759, 0], ["Zn", "4a", 0, 0, 0.25], ["Zn", "8g", 0, 0.2459, 0.25], ["Zn", "8j", 0.128, 0.6272, 0], ["Ga", "4b", 0.5, 0, 0.25], ["Ga", "8j", 0.1357, 0.1255, 0]], "relaxed_in": "r²SCAN", "starting_structure": "a calculated one from the Alexandria database"}, "values": {"unscreened_plasma_energy_of_free_electrons_eV": 4.35, "least_unscreened_plasma_energy_over_polarisations_eV": 4.22, "polarisation_of_plasmon_and_onset": "none, as they are those of the mean ε", "lowest_plasmon_eV": 13.16, "interband_onset_eV": null, "reflectance_percent": {"450 nm": 54, "550 nm": 55, "633 nm": 54, "650 nm": 54}, "permittivity_at_633_nm": {"ε1": 2.1, "ε2": 22}, "interband_ε2": {"0.5 eV": 53, "0.75 eV": 28, "1 eV": 22, "1.25 eV": 25, "1.5 eV": 21, "2 eV": 23, "3 eV": 16, "5 eV": 8.1}, "colour_CIELAB": {"L*": 79, "a*": 0, "b*": 1, "C*": 1}, "sunlight_absorbed_by_an_opaque_piece_percent": 40, "daylight_through_a_10_nm_film_percent": 21, "width_of_hyperbolic_range_eV": 0.0, "absorption_of_a_small_sphere_in_water_um2_per_um3": {"400 to 700 nm": 14, "700 to 1350 nm": 6.1}, "mean_interband_ε2_from_800_to_2500_nm": 27}, "ground_state": {"method": "r²SCAN", "program": "dft", "energy_above_hull_meV_per_atom": 0, "magnetic_order": "none"}, "notes_on_the_results": {"notes": ["The free electrons' plasma energy is 4.35 eV (4.3 along a, 4.5 along b and 4.2 along c). The mean ε₁ first rises through zero at 1.63 eV, but with an ε₂ of 21 that is too damped to count as a plasmon. The lowest zero that is sharp, or has little loss, is the plasmon at 13.16 eV.", "The mean ε₂ of the transitions between bands is already over 1 at 0.3 eV, the lowest energy that is looked at, so no onset is given. A clear window, in which it stays under 1 just above the plasmon, is looked for only where the plasmon lies under 5 eV.", "At 633 nm, by axis, ε is −1.9 + 17i along a, 3.8 + 25i along b and 4.5 + 25i along c.", "The absorption of a small sphere of it in water has no strong, clear peak between 0.5 and 5 eV, but rises to 62 μm² per μm³ by 5 eV. The sphere's plasmon needs ε₁ near −3.5 and a small ε₂.", "From 1.50 eV to 2.10 eV, ε₁ is negative for one polarisation and positive for another, and that is the widest of several such stretches. But to count as hyperbolic it has to be larger in size than ε₂ in both, and no such range is 0.05 eV wide. Within that stretch it comes nearest at 1.72 eV, where ε is −3.2 + 19i along a, 3.2 + 21i along b and 3.6 + 21i along c."]}, "run_times": {"this_property": ["r²SCAN single point with independent-particle optics (20 atoms, 144 k-points, 282 bands, k·p interpolation between the k-points): 2.2 min on 16 vCPUs (AMD EPYC)."]}}